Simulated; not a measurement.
{"formula": "HgCdTe2", "space_group": "P3m1", "property": "point defect", "of": {"defect": "Te on Hg's site"}, "method": {"name": "DD-RSH-CAM supercell at one k-point, with the atoms held where r²SCAN+rVV10 left them after a search in PBEsol, and corrected for its size", "program": "VASP 6.6.1, with our DFT code for the band gap and the permittivities, and pydefect 0.10.1 for the correction", "known_error": "This sort of defect wasn't checked systematically, but donors' levels deeper than 0.1 eV were 0.4 eV from measured ones on average, and anion vacancies' 0.2 eV."}, "notes": ["Those differ slightly, which adds to the error of any difference between the runs, and can by itself fail a check.", "Only the nearest neighbours are listed, so longer bonds may be left out.", "The remaining notes are on the crystal's structure and ground state.", "With spin–orbit coupling a gap in r²SCAN+rVV10 is usually too narrow, so it needn't be nearer the real one than the gap without."], "caution": "Some of these results are doubtful; see the notes after them.", "values": {"host_band_gap_eV": 0.87, "stable_charges": [2, 1, 0], "further_charges_may_be_stable": true, "transition_levels": [{"charges": "+2/+1", "above_valence_band_eV": 0.17, "below_conduction_band_eV": 0.7}, {"charges": "+1/0", "above_valence_band_eV": 0.34, "below_conduction_band_eV": 0.53}]}, "structure": {"cell": {"a": 4.606, "c": 7.556}, "sites": [["Hg", "1a", 0, 0, 0], ["Cd", "1b", "1/3", "2/3", 0.4985], ["Te", "1a", 0, 0, 0.3747], ["Te", "1b", "1/3", "2/3", 0.8731]], "relaxed_in": "r²SCAN+rVV10", "starting_structure": "a calculated one from the Open Quantum Materials Database"}, "ground_state": {"method": "r²SCAN+rVV10", "program": "our DFT code", "energy_above_hull_meV_per_atom": 9, "magnetic_order": "none"}, "notes_on_the_results": {"notes": ["Charges from +4 to 0 were calculated, in a supercell of 48 atoms whose images lie 11.9 Å apart. There, at one mean-value k-point, away from Γ, VASP relaxed 19 defect structures with PBEsol, and then, with r²SCAN+rVV10, the best at each charge that the defect held. A relaxation stops, often at its first step in the second functional, once it is predicted to gain under 4 meV more in the first or 8 meV in the second, and that gain is counted. One that runs out of steps may have up to 50 meV left. The size correction (after Kumagai and Oba) uses a static permittivity of 14.0 to 14.4 by axis, from our DFT code's perturbation theory with r²SCAN. That functional gives this crystal a direct gap of only 0.24 eV, so the permittivity is a rough one, from a coarse k-mesh that avoids the points of high symmetry.", "VASP then ran DD-RSH-CAM on four of the defect's structures and on the perfect cell, with the atoms held. Those are the states that were stable in r²SCAN or might become so, and the hybrid hasn't tested any other charge. The valence-band top is the perfect cell's highest level, moved by r²SCAN's step from its k-point to the true top, and the gap of 0.9 eV is DD-RSH-CAM's by our DFT code. Spin–orbit coupling is left out, and may narrow that gap by up to a few tenths of an eV. DD-RSH-CAM's share of exact exchange falls from 100% at short range to 9% at long range, which is the inverse of the crystal's electronic permittivity, and is half way between at 0.4 Å.", "As the Fermi level rises through the gap, the defect's charge goes from +2 to +1, then 0. (+2/+1) lies 0.17 eV above the valence-band top and 0.70 eV below the conduction-band bottom. (+1/0) lies 0.34 eV above the valence-band top and 0.53 eV below the conduction-band bottom. No negative state was found to be stable in the gap.", "Counting from the valence-band top, the study from r²SCAN+rVV10's energies, in HSE06's gap of 0.6 eV, has (+2/+1) at 0.03 eV; (+1/0) at 0.23 eV. That puts (+2/+1) 0.58 eV and (+1/0) 0.39 eV below HSE06's conduction-band bottom.", "At a charge of +2, it has 4 Te at 2.91 to 3.05 Å, where Hg had 4 Te at 2.83 Å. At a charge of +1, with one unpaired electron and 84% of the atoms' spin on two Te, it has 4 Te at 2.91 to 3.40 Å, where Hg had 4 Te at 2.83 Å, and lies 0.7 Å off the site. At a charge of 0, it has 3 Te at 2.92 to 2.96 Å, where Hg had 4 Te at 2.83 Å (of which 1 Te is now 3.72 Å away), and lies 1.1 Å off the site.", "No run was made at a negative charge, since the search stops where PBEsol shows no level of the defect's own for more electrons, so such a state isn't ruled out. That near the valence-band top, and at so high a charge, (+2/+1) may not lie in the gap at all, given the error of the correction for the cell's size.", "The charge +1 is stable by only 0.09 eV, which is within this method's error, so it may not be stable at all.", "Another form of this crystal is 5 meV per atom lower, so this one may be unstable to a distortion that this supercell can't hold.", "The remaining notes are on the crystal's structure and ground state.", "In r²SCAN+rVV10, a gap as narrow as this crystal's is often half the real one, or less."]}, "run_times": {"this_property": ["Our DFT code, r²SCAN DFPT permittivity and Born charges with their ground state (4 atoms, 320 k-points, 1,183-point k-mesh for the density and further k-points of its own for the field's response): 22 s on 16 vCPUs (AMD EPYC).", "Our DFT code, RPA@r²SCAN dielectric matrix at one q-point with its ground state (4 atoms, 4 k-points, 1,246 empty bands, 150 eV screening cutoff): 8 s on 16 vCPUs (AMD EPYC).", "Our DFT code, DD-RSH-CAM single point (4 atoms, 144 k-points): 42 s on 16 vCPUs (AMD EPYC).", "Our DFT code, DD-RSH-CAM's screened stand-in single point with band energies (4 atoms, 144 k-points, bands at 4 k-points): 67 s on 16 vCPUs (AMD EPYC).", "Our DFT code, r²SCAN single point, 2 runs (4 atoms): 4 s (75 k-points) and 8 s (320 k-points) on 4 vCPUs (AMD EPYC).", "Our DFT code, r²SCAN single point with band energies, 4 runs (4 atoms, 196 k-points): from 7 s (bands at 7 k-points) to 11 s (bands at 117 k-points) on 4 vCPUs (AMD EPYC), summing to 35 s.", "Our DFT code, HSE06 single point (4 atoms, 144 k-points): 26 s on 16 vCPUs (AMD EPYC).", "Our DFT code, HSE06 single point with band energies (4 atoms, 144 k-points, bands at 4 k-points): 45 s on 16 vCPUs (AMD EPYC).", "Our DFT code, r²SCAN DFPT permittivity and Born charges with their ground state (4 atoms, 75 k-points): 2.5 min on 4 vCPUs (AMD EPYC).", "Our DFT code, r²SCAN DFPT Γ-point phonons with their ground state (4 atoms, 75 k-points): 6.7 min on 4 vCPUs (AMD EPYC).", "pydefect, finite-size charge corrections, 27 runs: 1 to 4 s each on 4 vCPUs, summing to 64 s.", "Its runs, timed or not, include those on the perfect crystal, and the semilocal search for the defect's structures."]}}